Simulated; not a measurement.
{"formula": "BaMgAu2Al2", "space_group": "P-3m1", "property": "electric field gradients and quadrupole couplings", "method": {"name": "r²SCAN", "program": "dft", "known_error": "These runs use's own PAW data, which differ from the ground state's."}, "notes": ["The gradients are for atoms at rest. Vzz is the tensor's principal value of largest size. A coupling is the size of eQVzz/h, for the isotope's tabulated quadrupole moment Q (Stone, IAEA, INDC(NDS)-0833, 2021).", "Spin–orbit coupling is left out, which can move the gradients at and beside Au. In our tests it moved some heavy elements' by next to nothing, and Bi's in Bi₂Se₃ by over half."], "caution": "Some of these results are doubtful; see the notes after them.", "values": {"sites": {"Ba": {"Vzz_1e21_V_per_m2": -9.17, "asymmetry": 0.0, "isotope": "137Ba", "quadrupole_coupling_size_MHz": 52.3, "highest_NQR_line_MHz": 26.2}, "Mg": {"Vzz_1e21_V_per_m2": 0.79, "asymmetry": 0.0, "isotope": "25Mg", "quadrupole_coupling_size_MHz": 3.8, "highest_NQR_line_MHz": 1.14}, "Au": {"Vzz_1e21_V_per_m2": 10.6, "asymmetry": 0.0, "Vzz_axis": "along c (towards a neighbouring Al)", "isotope": "197Au", "quadrupole_coupling_size_MHz": 140, "highest_NQR_line_MHz": 70.1}, "Al": {"Vzz_1e21_V_per_m2": 1.8, "asymmetry": 0.0, "isotope": "27Al", "quadrupole_coupling_size_MHz": 6.39, "highest_NQR_line_MHz": 1.92}}}, "structure": {"cell": {"a": 4.496, "c": 7.949}, "sites": [["Ba", "1a", 0, 0, 0], ["Mg", "1b", 0, 0, 0.5], ["Au", "2d", "1/3", "2/3", 0.3235], ["Al", "2d", "1/3", "2/3", 0.6739]], "relaxed_in": "r²SCAN", "starting_structure": "a calculated one from the Alexandria database"}, "ground_state": {"method": "r²SCAN", "program": "dft", "energy_above_hull_meV_per_atom": 0, "magnetic_order": "none"}, "notes_on_the_results": {"notes": ["By Löwdin's projections in the DFT code, Au's d orbitals hold 9.62 electrons, and dxy + dx²−y² − (dxz + dyz)/2 − dz² is −0.03, with z along the axis of Vzz. These counts move charge from anions to cations, so they compare only between sites with like neighbours, and to about 0.03 electron. A positive imbalance makes Vzz more positive, but uneven p orbitals, which aren't counted, often outweigh it.", "The gradient at Au is less sure than the known error says. Those of linear gold(I) were 11 to 38% too small, and those of square-planar gold(III) up to 1.9 mm/s off, most of all where the measured one is near zero.", "At Ba, Mg and Al, a coarser mesh of k-points may change the gradient by up to a quarter, or by 0.04 × 10²¹ V/m² where it is small."]}, "run_times": {"this_property": ["r²SCAN single point with electric field gradients (6 atoms, 3,564 k-points): 3.3 min on 4 vCPUs (Intel Xeon).", "r²SCAN single point with electric field gradients on a coarser k-mesh as a check (6 atoms, 1,536 k-points): 35 s on 4 vCPUs (Intel Xeon).", "r²SCAN single point (6 atoms, 847 k-points): 12 s on 4 vCPUs (AMD EPYC).", "Together these used 16 vCPU-minutes."]}}